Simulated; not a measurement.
{"material": "NbPdSi", "space_group": "Pnma (62)", "method": "Plane-wave PAW DFT in our DFT code, on a perfect, fully ordered crystal, which may really be disordered, or stable only at another pressure or temperature. The main method, r²SCAN, relaxed it at 0 K within its space group, and searched its primitive cell for a lower electronic or magnetic state. Its Fermi surface is in r²SCAN, PBEsol, LAK (the meta-GGA of Lebeda, Aschebrock and Kümmel), HSE06 and r²SCAN with spin–orbit coupling, all from that structure and any moments, with no further search. Spin–orbit coupling is left out unless it's named. The interpolated bands were cut into sheets at a row of energies, for a thermal mean at 295 K, and Chambers's formula was summed over the electrons' semiclassical orbits on them, without magnetic breakdown. Except in any section on phonons, the scattering isn't calculated. Every state is assumed to have either the same mean free path λ or the same relaxation time, whose size then cancels from the weak-field Hall coefficient. In PBEsol, HSE06 and r²SCAN with spin–orbit coupling the sheets are the program's coarser ones, since the run with the usual ones failed. The Hall tensors for assumed scattering in PBEsol, HSE06 and r²SCAN with spin–orbit coupling, at 295 K, and any bands' parts of them, come instead from further runs, in which our own code summed the weak-field limit of Chambers's formula over the sheets' triangles, with no orbits. Those sheets were cut at the usual accuracy, though in HSE06 without the program's optional refinement.", "definitions": "The Hall tensor R is that of E = (R B) × J, and is negative for electrons. Its mean is a third of its trace. The Hall density is 1/|eR|, from that mean, and counts the carriers only for a single round pocket. ρλ is the resistivity times an equal path, and its mean is that of the mean conductivity. The Hall mobility is the size of the mean R over the mean resistivity, so in an anisotropic metal it mixes directions. It's left out where the anisotropy is extreme, or puts it above the mobility for every choice of axes. The ballistic conductance is per area of the named plane. x lies along a, y in the plane of a and b, and z at right angles to both.", "tests": "Our tests, as shares of a Hall tensor's largest component (or of 0.5e-10 m³/C, if that is more), for assumed scattering: in the main method, finer meshes and sheets moved about 4,000 metals' tensors at 0 K by a median 0.3%, about one in 100 by over 10%, and the worst by 56%. Our own sum over the triangles stands in for the orbits where the usual sheets failed, where ρλ differs over tenfold between directions, or where the tensors at 0 and 295 K lie very far apart. In PBEsol, VASP with BoltzTraP2 repeated 131 cells of up to 8 atoms within a median 2.5% for equal paths and 5% for equal times, though a tenth were over about 20% off, and the worst 73%. The finer settings moved the mean transverse magnetoresistance at 100 T nm by a median 0.3% of itself and up to 20%, where it's over 0.001%. HSE06's k-mesh is twice as coarse as the others', and neither it nor the phonons' meshes were tested.", "lab_check": "Our Hall coefficients missed their lab check, which was fixed beforehand for equal paths. In 15 nonmagnetic compounds at room temperature, two of them silicides and none an aluminide, the main method's differed from the measured ones by a median 59%, with one sign wrong, and 5 of 14 elements' signs were wrong too. For equal times the compounds' differed by 57%, with no sign wrong. With the phonons' own scattering they differed by 39%, with no sign wrong, in the 14 that gave a value. Most of the measurements are of films or were read off figures, and three doubtful ones were left out. Other studies of three of our worst misses, which we looked for only afterwards, differ from those used by up to tenfold and lie nearer to ours, so these figures may overstate our errors up to twofold.", "series": ["Crystals in Pnma with 4 Pd, 4 Si and 4 X in the primitive cell: Hall coefficients", "Crystals in Pnma with 4 Nb, 4 Si and 4 X in the primitive cell: Hall coefficients"], "doubts": ["Some of these results are doubtful; see the notes after them."], "with_the_phonons'_scattering": "Its phonons weren't calculated, so its stability is unchecked too.", "Hall_coefficient_at_295_K_for_assumed_scattering_1e-10_m3_C": {"r²SCAN": {"equal_mean_free_paths": {"field along a": -2.44, "field along b": -3.87, "field along c": -2.39, "mean": -2.9}, "equal_relaxation_times": {"field along a": -4.1, "field along b": -6.34, "field along c": -3.16, "mean": -4.54}}, "PBEsol": {"equal_mean_free_paths": {"field along a": -2.17, "field along b": -3.65, "field along c": -3.07, "mean": -2.96}, "equal_relaxation_times": {"field along a": -4.16, "field along b": -5.95, "field along c": -3.77, "mean": -4.63}}, "LAK": {"equal_mean_free_paths": {"field along a": -2.67, "field along b": -3.75, "field along c": -1.96, "mean": -2.79}, "equal_relaxation_times": {"field along a": -4.22, "field along b": -6.2, "field along c": -2.68, "mean": -4.37}}, "HSE06": {"equal_mean_free_paths": {"field along a": -3.62, "field along b": -4.47, "field along c": -2.07, "mean": -3.39}, "equal_relaxation_times": {"field along a": -4.98, "field along b": -7.17, "field along c": -2.57, "mean": -4.91}}, "r²SCAN with spin–orbit coupling": {"equal_mean_free_paths": {"field along a": -2.43, "field along b": -4.17, "field along c": -2.51, "mean": -3.04}, "equal_relaxation_times": {"field along a": -3.54, "field along b": -5.88, "field along c": -2.67, "mean": -4.03}}}, "its_mean_for_equal_paths": {"sign": "All 5 methods with a value have it negative, though they share that assumption.", "range_across_methods_1e-10_m3_C": 0.6, "as_percent_of_their_mean_size": 20.0}, "from_that_mean": {"r²SCAN": {"sign": "as of electrons", "Hall_density_1e22_per_cm3": 2.15, "Hall_density_per_atom": 0.324, "Hall_mobility_for_each_nm_of_path_cm2_V_s": 1.55}, "PBEsol": {"sign": "as of electrons", "Hall_density_1e22_per_cm3": 2.11, "Hall_density_per_atom": 0.317, "Hall_mobility_for_each_nm_of_path_cm2_V_s": 1.58}, "LAK": {"sign": "as of electrons", "Hall_density_1e22_per_cm3": 2.24, "Hall_density_per_atom": 0.337, "Hall_mobility_for_each_nm_of_path_cm2_V_s": 1.49}, "HSE06": {"sign": "as of electrons", "Hall_density_1e22_per_cm3": 1.84, "Hall_density_per_atom": 0.277, "Hall_mobility_for_each_nm_of_path_cm2_V_s": 1.77}, "r²SCAN with spin–orbit coupling": {"sign": "as of electrons", "Hall_density_1e22_per_cm3": 2.06, "Hall_density_per_atom": 0.31, "Hall_mobility_for_each_nm_of_path_cm2_V_s": 1.58}}, "by_band_in_r²SCAN_for_equal_paths": {"about": "The bands near the Fermi level, upwards in energy, but for those with next to no part. Two that a screw axis sticks together on a face of the zone count as one.", "bands": [{"percent_of_the_conductivity": 43.7, "part_of_the_mean_Hall_coefficient_1e-10_m3_C": 4.77}, {"percent_of_the_conductivity": 56.3, "part_of_the_mean_Hall_coefficient_1e-10_m3_C": -7.67}]}, "magnetoresistance": {"about": "The rise of the resistivity in a field, in % and to no finer than 0.001, for equal paths. It depends only on the field times the path. A mean is over fields and currents along x, y and z. These values have no lab check.", "transverse_mean": {"r²SCAN": {"100 T nm": 2.5, "1000 T nm": 65.0}, "PBEsol": {"100 T nm": 2.6, "1000 T nm": 65.0}, "LAK": {"100 T nm": 2.5, "1000 T nm": 64.0}, "HSE06": {"100 T nm": 2.6, "1000 T nm": 65.0}, "r²SCAN with spin–orbit coupling": {"100 T nm": 3.4, "1000 T nm": 75.0}}, "longitudinal_mean": {"r²SCAN": {"100 T nm": 1.6, "1000 T nm": 29.0}, "PBEsol": {"100 T nm": 1.6, "1000 T nm": 28.0}, "LAK": {"100 T nm": 1.7, "1000 T nm": 29.0}, "HSE06": {"100 T nm": 1.8, "1000 T nm": 31.0}, "r²SCAN with spin–orbit coupling": {"100 T nm": 1.4, "1000 T nm": 23.0}}, "in_r²SCAN_at_100_T_nm": {"field along x": {"current along x": 1.8, "current along y": 2.9, "current along z": 1.6}, "field along y": {"current along x": 4.2, "current along y": 2.3, "current along z": 2.1}, "field along z": {"current along x": 2.5, "current along y": 1.9, "current along z": 0.78}}}, "Fermi_surface": {"r²SCAN": {"rho_lambda_1e-16_ohm_m2": {"along a": 18.3, "along b": 20.7, "along c": 17.5, "mean": 18.7}, "mean_speed_1e5_m_s": 3.04, "ballistic_conductance_1e15_S_m2": {"(001)": 0.415, "(100)": 0.405, "(010)": 0.39, "(110)": 0.386, "(101)": 0.417, "(011)": 0.385, "(111)": 0.387}}, "PBEsol": {"rho_lambda_1e-16_ohm_m2": {"along a": 18.8, "along b": 20.1, "along c": 17.5, "mean": 18.7}, "mean_speed_1e5_m_s": 2.85, "ballistic_conductance_1e15_S_m2": {"(001)": 0.414, "(100)": 0.395, "(010)": 0.395, "(110)": 0.391, "(101)": 0.414, "(011)": 0.388, "(111)": 0.39}}, "LAK": {"rho_lambda_1e-16_ohm_m2": {"along a": 18.1, "along b": 21.1, "along c": 17.3, "mean": 18.7}, "mean_speed_1e5_m_s": 3.07, "ballistic_conductance_1e15_S_m2": {"(001)": 0.418, "(100)": 0.41, "(010)": 0.384, "(110)": 0.381, "(101)": 0.419, "(011)": 0.383, "(111)": 0.385}}, "HSE06": {"rho_lambda_1e-16_ohm_m2": {"along a": 17.8, "along b": 21.9, "along c": 18.1, "mean": 19.1}, "mean_speed_1e5_m_s": 3.53, "ballistic_conductance_1e15_S_m2": {"(001)": 0.404, "(100)": 0.412, "(010)": 0.374, "(110)": 0.372, "(101)": 0.412, "(011)": 0.373, "(111)": 0.376}}, "r²SCAN with spin–orbit coupling": {"rho_lambda_1e-16_ohm_m2": {"along a": 18.9, "along b": 21.5, "along c": 17.5, "mean": 19.2}, "mean_speed_1e5_m_s": 2.94, "ballistic_conductance_1e15_S_m2": {"(001)": 0.407, "(100)": 0.392, "(010)": 0.375, "(110)": 0.372, "(101)": 0.409, "(011)": 0.375, "(111)": 0.377}}}, "at_0_K": {"Hall_coefficient_1e-10_m3_C": {"r²SCAN": {"equal_mean_free_paths": {"field along a": -2.33, "field along b": -4.84, "field along c": -3.1, "mean": -3.42}, "equal_relaxation_times": {"field along a": -4.33, "field along b": -7.36, "field along c": -4.37, "mean": -5.36}}}, "largest_change_of_a_component_with_finer_meshes_and_sheets_in_r²SCAN": {"equal_mean_free_paths": {"1e-10_m3_C": 0.017, "percent_of_the_largest_component": 0.3}, "equal_relaxation_times": {"1e-10_m3_C": 0.023, "percent_of_the_largest_component": 0.3}}}, "copper_calculated_likewise": {"Hall_coefficient_at_295_K_1e-10_m3_C": {"with_the_phonons'_scattering": {"r²SCAN": -0.399, "PBEsol": -0.389, "RPBE": -0.477}, "equal_mean_free_paths": {"r²SCAN": -0.357, "PBEsol": -0.358, "LAK": -0.35, "HSE06": -0.375}, "equal_relaxation_times": {"r²SCAN": -0.452, "PBEsol": -0.453, "LAK": -0.444, "HSE06": -0.472}}, "transverse_magnetoresistance_at_100_T_nm_percent": {"r²SCAN": 0.027, "PBEsol": 0.027, "LAK": 0.027, "HSE06": 0.028}}, "structure_in_r²SCAN": {"conventional_cell": {"lengths_A": [6.4618, 3.753, 7.4518], "angles_deg": [90.0, 90.0, 90.0]}, "primitive_vectors_A": [[6.4618, 0.0, 0.0], [0.0, 3.753, 0.0], [0.0, 0.0, 7.4518]], "fractional_sites": [["Nb", 0.0274, 0.25, 0.1636], ["Nb", 0.4726, 0.75, 0.6636], ["Nb", 0.9726, 0.75, 0.8364], ["Nb", 0.5274, 0.25, 0.3364], ["Pd", 0.1481, 0.25, 0.5626], ["Pd", 0.3519, 0.75, 0.0626], ["Pd", 0.8519, 0.75, 0.4374], ["Pd", 0.6481, 0.25, 0.9374], ["Si", 0.2693, 0.25, 0.8697], ["Si", 0.2307, 0.75, 0.3697], ["Si", 0.7307, 0.75, 0.1303], ["Si", 0.7693, 0.25, 0.6303]]}, "notes_on_the_results": {"doubts": ["In HSE06 the program warned of a possible lower state, with a gap or unpaired spins, though true metals can get that warning too. None was searched for.", "In r²SCAN its bands' parts of the mean Hall coefficient for equal paths nearly cancel, so unequal scattering could change even its sign."]}, "run_times": ["r²SCAN relaxation of the crystal, with a search for lower electronic states, in our DFT code (12 atoms): 142 s on 32 vCPUs (AMD EPYC).", "r²SCAN Fermi sheets at 295 K, with their orbits in a magnetic field, in our DFT code (12 atoms): 412 s on 16 vCPUs (AMD EPYC 9755).", "r²SCAN Fermi sheets at 0 K, with their orbits in a magnetic field, in our DFT code, 2 runs (12 atoms): 56 to 134 s each on 16 vCPUs (AMD EPYC 9755).", "PBEsol Fermi sheets at 295 K, with their orbits in a magnetic field, in our DFT code, in which at least one calculation stopped for want of memory: 211 s on 16 vCPUs (Intel Xeon).", "PBEsol Fermi sheets at 295 K, with their orbits in a magnetic field, in our DFT code (12 atoms): 38 s on 16 vCPUs (AMD EPYC).", "LAK Fermi sheets at 295 K, with their orbits in a magnetic field, in our DFT code (12 atoms): 485 s on 16 vCPUs (AMD EPYC 9755).", "HSE06 Fermi sheets at 295 K, with their orbits in a magnetic field, in our DFT code, in which at least one calculation stopped for want of memory: 144 s on 16 vCPUs (Intel Xeon).", "HSE06 Fermi sheets at 295 K, with their orbits in a magnetic field, in our DFT code (12 atoms): 42 s on 16 vCPUs (AMD EPYC).", "r²SCAN with spin–orbit coupling Fermi sheets at 295 K, with their orbits in a magnetic field, in our DFT code, in which at least one calculation stopped for want of memory: 209 s on 16 vCPUs (Intel Xeon).", "r²SCAN with spin–orbit coupling Fermi sheets at 295 K, with their orbits in a magnetic field, in our DFT code (12 atoms): 76 s on 16 vCPUs (AMD EPYC).", "PBEsol Fermi sheets at 295 K, for the sum over their triangles, in our DFT code, 2 runs (12 atoms): 46 to 247 s each on 16 vCPUs (AMD EPYC, Intel Xeon).", "HSE06 Fermi sheets at 295 K, for the sum over their triangles, in our DFT code (12 atoms): 87 s on 16 vCPUs (AMD EPYC).", "r²SCAN with spin–orbit coupling Fermi sheets at 295 K, for the sum over their triangles, in our DFT code, 2 runs (12 atoms): 207 to 1,288 s each on 16 vCPUs (AMD EPYC, Intel Xeon)."]}